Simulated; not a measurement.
{"material": "In(101) on Al-ended V₂AlC(0001) (211 MAX structure)", "family": "metal films on conducting carbides and nitrides", "design": {"metal": "In(101)", "substrate": "V2AlC(0001):Al"}, "interface": "In(101) on Al-ended V₂AlC(0001) (211 MAX structure)", "metal_structure": "body-centred tetragonal", "model": "A clean film on a clean face, at 0 K. It is strained to a common cell with at least six of its atoms to a layer, and never to a smaller one or a multiple of that, even where the two lattices match, so it usually meets the face at many different sites. The work of adhesion is the work to part them, or twice the metal's surface energy if that is less. The contact angle follows from it by the Young–Dupré equation.", "method": "r²SCAN+rVV10 with PAW at 450 eV, in the DFT code. The learned potential PET-MAD searched for the face's reconstruction and the film's placing, and DFT relaxed the lowest that it found, with the ceramic's lower half held and the film's outer layers rigid. There is no dipole correction. Each material's crystal and surface energy, and an insulator's band edges, were calculated once beforehand, and aren't among this design's timed runs.", "check_against_measurements": {"summary": "The work of adhesion was compared with published wetting, mostly read at second hand (Samsonov 1980, Xiao 1996, Nicholas 1998, Frage 2002, and others). Nearly all is of liquid drops, whose works were divided by 0.78, the median ratio of the liquids' measured tensions to the calculated surface energies. Only six pairs on these crystals were scored, too few for a verdict. Changes between Ag, Cu, Co and Ni on TiN were 0.89 J/m² off, against 1.68 for predicting none. The one change of substrate was 2.7 J/m² off, against a single doubtful angle for Co on ZrN, so the least change is supported only for a change of metal. On TiN and TiC, Ag, Cu, Co and Sn came out 0.5 to 1.2 J/m² too high. Pairs that reacted in the laboratory or were disputed were left out, though some are allowed here, such as Co on TiC. The angle was not scored, and the height is unchecked. Those six are all on the rock salt structure. Two that were found later, Cu on Mo₂C and Ag on Ti₂SnC, were missed by 0.1 and 0.2 J/m². The second was calculated to wet fully, so its value is just twice silver's surface energy. The other structures are unchecked, as are films of Sb, Bi and compounds.", "properties": {"work of adhesion": {"bar": "missed, with an error in a change of 1.30 J/m² where at most 0.45 was allowed, on 4 independent changes where 8 were needed", "least_change_taken_as_resolved": "1.5 J/m²"}}}, "warnings": ["This face's ending names its highest atoms, or an ionic crystal's highest cation, which needn't make up its whole outer plane."], "work_of_adhesion_J_per_m2": 1.03, "work_to_part_J_per_m2": 1.7, "work_to_part_before_sides_relax_J_per_m2": 1.8, "work_to_part_by_PET_MAD_J_per_m2": 1.18, "given_back_as_sides_relax_J_per_m2": {"film": 0.09, "ceramic": 0.01}, "contact_angle_degrees": 0, "metal_surface_energy_J_per_m2": 0.52, "ceramic_surface_energy_mean_of_both_faces_J_per_m2": 2.72, "first_layer_above_highest_ceramic_atom_angstrom": 2.54, "first_layer_to_nearest_ceramic_atom": {"In–Al": {"least_angstrom": 2.8, "mean_angstrom": 2.89, "film_atoms": 7, "film_atoms_near_the_least": 7, "near_means_within_angstrom": 0.35}, "In–V": {"least_angstrom": 4.63, "mean_angstrom": 4.82, "film_atoms": 7, "film_atoms_near_the_least": 6, "near_means_within_angstrom": 0.35}, "In–C": {"least_angstrom": 5.79, "mean_angstrom": 5.93, "film_atoms": 7, "film_atoms_near_the_least": 6, "near_means_within_angstrom": 0.35}}, "in_the_top_angstrom_of_a_cell_of_the_bare_face": "1 Al", "area_angstrom2": 64.6, "film_principal_strains": [0.0115, -0.0389], "angle_as_laid_between_film_shortest_in_plane_bond_and_face_shortest_repeat_degrees": 19.1, "k_mesh": [4, 4, 1], "crystals": ["V₂AlC is indexed in P63/mmc, with a = 2.880 Å, c = 13.098 Å, as DFT relaxed it. It started from the Materials Project's entry mp-1025497, which PET-MAD relaxed first."], "structure_relaxed_by_PET_MAD": {"cell_angstrom": [[8.64, 0.0, 0.0], [4.32, 7.482, 0.0], [0.0, 0.0, 32.883]], "elements": ["Al", "Al", "Al", "Al", "Al", "Al", "Al", "Al", "Al", "V", "V", "V", "V", "V", "V", "V", "V", "V", "C", "C", "C", "C", "C", "C", "C", "C", "C", "V", "V", "V", "V", "V", "V", "V", "V", "V", "Al", "Al", "Al", "Al", "Al", "Al", "Al", "Al", "Al", "V", "V", "V", "V", "V", "V", "V", "V", "V", "C", "C", "C", "C", "C", "C", "C", "C", "C", "V", "V", "V", "V", "V", "V", "V", "V", "V", "In", "In", "In", "In", "In", "In", "In", "In", "In", "In", "In", "In", "In", "In", "In", "In", "In", "In", "In", "In", "In", "In", "In", "In", "In", "In", "In", "In"], "positions_angstrom": [[4.311, 5.798, 16.412], [1.437, 0.82, 16.426], [2.886, 3.352, 16.412], [7.228, 5.784, 16.408], [4.334, 0.819, 16.412], [5.763, 3.314, 16.378], [10.078, 5.811, 16.447], [7.169, 0.804, 16.408], [8.634, 3.324, 16.408], [5.759, 6.658, 14.288], [2.871, 1.648, 14.288], [4.317, 4.152, 14.296], [8.644, 6.639, 14.303], [5.76, 1.647, 14.296], [7.205, 4.151, 14.294], [11.515, 6.642, 14.303], [8.652, 1.65, 14.286], [10.083, 4.155, 14.305], [8.637, -0.007, 13.152], [10.08, 2.49, 13.153], [11.518, 4.983, 13.156], [2.88, -0.008, 13.152], [4.317, 2.486, 13.16], [5.759, 4.984, 13.16], [5.758, -0.01, 13.155], [7.2, 2.486, 13.16], [8.641, 4.982, 13.155], [4.319, 5.812, 12.029], [1.439, 0.824, 12.022], [2.879, 3.318, 12.029], [7.199, 5.812, 12.028], [4.319, 0.823, 12.028], [5.759, 3.317, 12.032], [10.079, 5.811, 12.028], [7.199, 0.824, 12.028], [8.64, 3.318, 12.028], [5.76, 6.651, 9.853], [2.88, 1.663, 9.853], [4.32, 4.157, 9.853], [8.64, 6.651, 9.853], [5.76, 1.663, 9.853], [7.2, 4.157, 9.853], [11.52, 6.651, 9.853], [8.64, 1.663, 9.853], [10.08, 4.157, 9.853], [4.318, 5.821, 7.694], [1.438, 0.833, 7.694], [2.878, 3.327, 7.694], [7.198, 5.821, 7.694], [4.318, 0.833, 7.694], [5.758, 3.327, 7.694], [10.078, 5.821, 7.694], [7.198, 0.833, 7.694], [8.638, 3.327, 7.694], [8.638, 0.002, 6.545], [10.078, 2.496, 6.545], [11.518, 4.99, 6.545], [2.878, 0.002, 6.545], [4.318, 2.496, 6.545], [5.758, 4.99, 6.545], [5.758, 0.002, 6.545], [7.198, 2.496, 6.545], [8.638, 4.99, 6.545], [5.758, 6.653, 5.5], [2.878, 1.665, 5.5], [4.318, 4.159, 5.5], [8.638, 6.653, 5.5], [5.758, 1.665, 5.5], [7.198, 4.159, 5.5], [11.518, 6.653, 5.5], [8.638, 1.665, 5.5], [10.078, 4.159, 5.5], [8.557, 4.722, 18.94], [11.739, 4.984, 18.938], [14.539, 6.425, 18.886], [12.745, 9.046, 18.895], [18.558, 7.567, 18.926], [15.889, 9.3, 18.885], [14.389, 3.23, 19.154], [15.031, 6.321, 21.889], [9.476, 7.378, 21.922], [12.578, 8.453, 21.89], [18.755, 10.58, 22.076], [15.655, 9.516, 21.91], [13.221, 11.652, 21.91], [11.952, 5.265, 21.943], [15.801, 4.064, 24.684], [10.246, 5.133, 24.684], [13.332, 6.202, 24.684], [10.864, 8.339, 24.684], [16.418, 7.27, 24.684], [13.949, 9.408, 24.684], [17.035, 10.477, 24.684], [16.975, 5.662, 27.383], [11.421, 6.731, 27.383], [14.506, 7.8, 27.383], [12.038, 9.938, 27.383], [17.592, 8.869, 27.383], [15.124, 11.007, 27.383], [13.889, 4.593, 27.383]]}, "structure_relaxed_by_DFT": {"cell_angstrom": [[8.64, 0.0, 0.0], [4.32, 7.482, 0.0], [0.0, 0.0, 32.883]], "elements": ["Al", "Al", "Al", "Al", "Al", "Al", "Al", "Al", "Al", "V", "V", "V", "V", "V", "V", "V", "V", "V", "C", "C", "C", "C", "C", "C", "C", "C", "C", "V", "V", "V", "V", "V", "V", "V", "V", "V", "Al", "Al", "Al", "Al", "Al", "Al", "Al", "Al", "Al", "V", "V", "V", "V", "V", "V", "V", "V", "V", "C", "C", "C", "C", "C", "C", "C", "C", "C", "V", "V", "V", "V", "V", "V", "V", "V", "V", "In", "In", "In", "In", "In", "In", "In", "In", "In", "In", "In", "In", "In", "In", "In", "In", "In", "In", "In", "In", "In", "In", "In", "In", "In", "In", "In", "In"], "positions_angstrom": [[4.304, 5.795, 16.365], [1.438, 0.808, 16.384], [2.888, 3.36, 16.372], [7.238, 5.772, 16.367], [4.338, 0.811, 16.369], [5.759, 3.314, 16.345], [10.084, 5.808, 16.397], [7.155, 0.792, 16.368], [8.636, 3.321, 16.368], [5.756, 6.641, 14.251], [2.882, 1.654, 14.252], [4.32, 4.148, 14.249], [8.637, 6.64, 14.258], [5.76, 1.651, 14.251], [7.2, 4.146, 14.25], [11.518, 6.643, 14.254], [8.639, 1.656, 14.251], [10.083, 4.149, 14.258], [8.638, -0.008, 13.128], [10.08, 2.488, 13.13], [11.519, 4.981, 13.126], [2.88, -0.008, 13.13], [4.32, 2.486, 13.126], [5.76, 4.98, 13.126], [5.758, -0.01, 13.126], [7.199, 2.486, 13.126], [8.641, 4.98, 13.128], [4.319, 5.813, 12.0], [1.44, 0.825, 12.004], [2.878, 3.319, 12.001], [7.2, 5.813, 12.001], [4.319, 0.823, 12.001], [5.76, 3.318, 12.0], [10.078, 5.812, 12.0], [7.199, 0.824, 12.0], [8.64, 3.319, 12.001], [5.76, 6.651, 9.853], [2.88, 1.663, 9.853], [4.32, 4.157, 9.853], [8.64, 6.651, 9.853], [5.76, 1.663, 9.853], [7.2, 4.157, 9.853], [11.52, 6.651, 9.853], [8.64, 1.663, 9.853], [10.08, 4.157, 9.853], [4.318, 5.821, 7.694], [1.438, 0.833, 7.694], [2.878, 3.327, 7.694], [7.198, 5.821, 7.694], [4.318, 0.833, 7.694], [5.758, 3.327, 7.694], [10.078, 5.821, 7.694], [7.198, 0.833, 7.694], [8.638, 3.327, 7.694], [8.638, 0.002, 6.545], [10.078, 2.496, 6.545], [11.518, 4.99, 6.545], [2.878, 0.002, 6.545], [4.318, 2.496, 6.545], [5.758, 4.99, 6.545], [5.758, 0.002, 6.545], [7.198, 2.496, 6.545], [8.638, 4.99, 6.545], [5.758, 6.653, 5.5], [2.878, 1.665, 5.5], [4.318, 4.159, 5.5], [8.638, 6.653, 5.5], [5.758, 1.665, 5.5], [7.198, 4.159, 5.5], [11.518, 6.653, 5.5], [8.638, 1.665, 5.5], [10.078, 4.159, 5.5], [8.602, 4.66, 18.935], [11.78, 5.003, 18.918], [14.6, 6.41, 18.885], [12.728, 8.988, 18.886], [18.511, 7.569, 18.915], [15.882, 9.325, 18.875], [14.408, 3.237, 19.144], [15.074, 6.322, 21.884], [9.506, 7.376, 21.884], [12.631, 8.471, 21.873], [18.79, 10.576, 22.056], [15.697, 9.517, 21.883], [13.254, 11.659, 21.886], [11.993, 5.28, 21.893], [15.778, 4.099, 24.656], [10.224, 5.168, 24.656], [13.31, 6.237, 24.656], [10.841, 8.375, 24.656], [16.396, 7.306, 24.656], [13.927, 9.444, 24.656], [17.013, 10.512, 24.656], [16.953, 5.697, 27.355], [11.399, 6.766, 27.355], [14.484, 7.835, 27.355], [12.016, 9.973, 27.355], [17.57, 8.904, 27.355], [15.102, 11.042, 27.355], [13.867, 4.628, 27.355]]}, "work_of_adhesion_is_capped": "The calculated work to part is larger than the metal's own work of cohesion, so the work of adhesion is the latter. The work to part is the interface's, and a margin of under about 0.1 J/m² doesn't settle which would break first.", "run_times": ["search of a film's placings with PET-MAD (100 atoms): 44 s on 16 vCPUs (AMD EPYC).", "r²SCAN+rVV10 relaxation of a slab, 5 runs (28 to 100 atoms): 85 to 510 s each on 16 vCPUs (AMD EPYC, Intel Xeon)."]}